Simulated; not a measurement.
{"what": "The least recoil energy that knocks AlF off a surface, as in sputtering and in the ion step of plasma atomic layer etching", "surface": "bare Al(111), then modified (added F: 4 in the cell, or 4.8 per nm²)", "kick": "It's given to the group AlF, led by its Al, along the outward normal. All its atoms get the same velocity, whereas a real collision usually hits one. Of a recoil of the Al alone, only 59% would be the motion of the group as a whole, so its threshold could be quite different.", "series": "Other records change the material, its ending, the modifier, its coverage, the kicked atoms or the angle.", "method": "Born–Oppenheimer molecular dynamics in plane-wave PAW DFT, with r²SCAN in VASP, a cutoff of 400 eV and no dipole correction. It has a shifted 2×2 mesh, Gaussian smearing of 0.2 eV, whose free energy it follows, and the PAW files Al and F.", "search": "The kicked atoms are given one common velocity, and the rest start still, at 0 K. Velocity Verlet moves them on VASP's forces, with no thermostat and a time step that keeps each move under about 0.1 Å. As bonds stretch, the electrons are solved again from spin-polarised starts, and a lower state is taken. A trial near the threshold then goes back to about where that state became the lower. The energy that it still gains is added to the outward motion of the kicked atoms and their ligands. A trial ends once the leading atom has turned back, or has come clear, with whatever it carries, by 2.5 Å more than the covalent radii's sum and at least 4 Å, or by 0.8 Å less once it's over the whole slab and pulled by under 0.2 eV/Å. One that does neither in 1.6 ps or 700 steps, or that nears the slab's next image, counts as not leaving. One that is clear counts as leaving if it has energy to spare. That is its kinetic energy along the normal, less the binding that remains and the numerical drift of the total energy, of which a hot molecule, or one with atoms that weren't kicked, is charged only its rise's share. The binding comes from the slab and the fragment calculated apart, each neutral and as it stands. Kicks are tried until one that takes it off and one that doesn't lie within 6%. That assumes that a stronger kick never does less, which can fail where the atom runs into others or can take them with it. Where that seemed likely, a weaker kick was tried too.", "limits": "This is one site and one direction, and counts only the first flight. What leaves is taken to be neutral, and the electrons stay in their lowest state that was found. Their total spin is free to change, which a real flight may be too quick for, and would then cost more. There are no vibrations, which would spread the threshold, and no spin–orbit coupling, which would lower it for a heavy open-shell atom. It isn't the ion energy at which sputtering begins, since an ion passes on only part of its energy, and that has to be turned outwards.", "check_against_measurements": "Three thresholds in r²SCAN were checked against electron-beam damage. A threshold's largest part is the energy to free an atom, which was checked by 24 elements' cohesive energies, without zero-point or spin–orbit terms. In r²SCAN those are a mean of 0.36 eV (6%) off, and the differences between elements 0.51 eV (25%), of which 94% have the right sign. The three thresholds meet the marks that were set beforehand, but those differences miss theirs, of 20%, so a comparison between elemental solids is rough. Al's own cohesive energy is 3.61 eV, 6.5% over the measured one (Kittel, 2005). Its bonds to other elements weren't checked.", "slab": "Al₆₀F₄, over 83 Å². The slab was cut from the bulk crystal, with 5 atomic layers. The lowest 2 are held at the bulk's places. The modified layer is the lowest, in r²SCAN+rVV10 in our DFT code, of those that learned potentials proposed after 6,416 trial structures. A plasma leaves a layer that is less ordered, and often thicker. Its lattice is r²SCAN+rVV10's, from our DFT code. Its free atoms were relaxed in r²SCAN in VASP, to a largest force of 0.04 eV/Å.", "threshold_in_r²SCAN": {"eV": 9.44, "between_eV": [9.362, 9.877], "found": "where the spare energy vanishes, by interpolation", "the_Al_leaves_just_above_it_as": "AlF", "ratio_to_the_frozen_removal_energy": 1.38}, "the_kicked_atoms": {"about": "In r²SCAN, before the kick. Bonds are judged by distance, up to 1.25 times the covalent radii's sum, but none is counted between a compound's cations, and only one for an H on a non-metal. Bader's charges scatter by about 0.1 e between like atoms.", "kicked_mass_Da": 46.0, "depth_of_the_Al_under_the_highest_atom_Å": 1.63, "bonds_to_the_rest_Å": {"Al–F": [1.72, 1.72, 1.72]}, "bonds_within_the_group_Å": {"Al–F": [1.63]}, "Bader_charges_e": {"the_kicked_Al": 2.51, "the_whole_group": 1.67, "mean_of_the_atoms_that_hold_it": {"F": -0.92}}}, "frozen_removal_energy": {"about": "The energy to take the kicked atoms far away with every atom frozen, theirs and the slab's, as single points on the r²SCAN structure. The slab and the free atoms are each neutral, and each the lowest that a few starting spins led to. The other methods start from r²SCAN's electronic states, and only rVV10 has long-range dispersion. Nothing relaxes, so it's more than a desorption energy.", "eV": {"r²SCAN": 6.84, "r²SCAN+rVV10": 6.99, "PBEsol": 6.38, "RPBE": 5.45}, "the_methods": "agree that it costs energy", "spread_eV": 1.53, "spread_%_of_r²SCAN's": 22.4, "moments_in_r²SCAN_μB": {"free AlF": 0, "the slab that is left": 0.0}}, "trials_in_r²SCAN": [{"kick_eV": 9.362, "outcome": "AlF comes clear, but would fall back", "after_fs": 167, "steps_calculated": 71, "highest_rise_of_the_group's_centre_Å": 2.86, "kinetic_energy_along_the_normal_eV": 0.08, "binding_that_remains_eV": 0.18, "spare_eV": -0.13, "gained_by_changes_of_spin_state_eV": 0.01, "drift_of_the_total_energy_%_of_the_kick": 0.6}, {"kick_eV": 9.877, "outcome": "AlF leaves", "after_fs": 105, "steps_calculated": 46, "highest_rise_of_the_group's_centre_Å": 2.95, "kinetic_energy_along_the_normal_eV": 0.74, "binding_that_remains_eV": 0.08, "spare_eV": 0.72, "gained_by_changes_of_spin_state_eV": 0.04, "drift_of_the_total_energy_%_of_the_kick": -0.8}], "the_slowest_flight_that_left": {"about": "In r²SCAN, after the kick of 9.877 eV. The rise, the kinetic energy and the pull are along the normal, for the centre of mass of the kicked atoms with any ligands that hung on them, less any that have broken away. Their moment is that within the PAW spheres, which hold only part of it.", "columns": ["fs", "rise_Å", "kinetic_energy_eV", "the_cell's_potential_energy_eV", "pull_back_eV_per_Å", "moment_μB"], "rows": [[8.36, 0.52, 7.94, 1.79, 6.42, 0.0], [19.22, 1.06, 4.37, 4.75, 6.1, 0.0], [31.78, 1.52, 2.18, 6.76, 4.23, 0.33], [54.12, 2.02, 0.79, 5.09, 0.15, 0.0], [79.72, 2.5, 0.86, 6.01, 0.26, 0.0]], "hardest_pull_eV_per_Å": 6.8, "at_a_rise_of_Å": 0.76, "as_AlF_comes_clear": {"angle_from_the_normal_deg": 6, "kinetic_energy_of_its_sideways_motion_eV": 0.01, "kinetic_energy_of_its_rotation_and_vibration_eV": 0.02, "kinetic_energy_of_the_slab_eV": 3.91, "largest_move_of_an_atom_of_the_slab_Å": 1.22}}, "tests_of_the_method": {"The frozen removal energy in r²SCAN on a shifted 4×4 mesh": {"eV": 6.83, "difference_eV": -0.02, "difference_%": -0.2}}, "structure": {"about": "In Å, with atoms counted from 0.", "cell": [[9.77, 0.0, 0.0], [-4.885, 8.461, 0.0], [0.0, 0.0, 27.8]], "symbols": ["Al", "Al", "Al", "Al", "Al", "Al", "Al", "Al", "Al", "Al", "Al", "Al", "Al", "Al", "Al", "Al", "Al", "Al", "Al", "Al", "Al", "Al", "Al", "Al", "Al", "Al", "Al", "Al", "Al", "Al", "Al", "Al", "Al", "Al", "Al", "Al", "Al", "Al", "Al", "Al", "Al", "Al", "Al", "Al", "Al", "Al", "Al", "Al", "Al", "Al", "Al", "Al", "Al", "Al", "Al", "Al", "Al", "Al", "Al", "Al", "F", "F", "F", "F"], "positions": [[-1.628, 2.82, 2.0], [-1.628, 5.64, 2.0], [-4.071, 7.051, 2.0], [0.814, 1.41, 2.0], [0.814, 4.23, 2.0], [3.256, 0.0, 2.0], [3.256, 2.82, 2.0], [3.256, 5.64, 2.0], [0.814, 7.051, 2.0], [5.699, 1.41, 2.0], [5.699, 4.23, 2.0], [8.141, 0.0, 2.0], [-0.814, 1.41, 4.303], [-0.814, 4.23, 4.303], [-3.256, 5.64, 4.303], [1.628, 0.0, 4.303], [1.628, 2.82, 4.303], [-0.814, 7.051, 4.303], [4.071, 1.41, 4.303], [4.071, 4.23, 4.303], [1.628, 5.64, 4.303], [6.513, 0.0, 4.303], [6.513, 2.82, 4.303], [4.071, 7.051, 4.303], [-0.011, -0.003, 6.701], [-0.012, 2.811, 6.716], [-2.446, 4.213, 6.688], [-2.448, 7.036, 6.682], [2.429, 1.4, 6.69], [-0.01, 5.636, 6.672], [4.885, -0.02, 6.694], [4.873, 2.802, 6.675], [2.436, 4.224, 6.658], [2.439, 7.039, 6.673], [7.33, 1.399, 6.687], [4.867, 5.624, 6.698], [-4.066, 7.026, 9.065], [0.82, 1.418, 9.058], [-1.652, 2.825, 9.078], [-1.641, 5.632, 9.06], [3.265, -0.003, 9.047], [0.815, 4.247, 9.05], [0.828, 7.016, 9.079], [5.711, 1.407, 9.061], [3.257, 2.833, 9.038], [3.232, 5.609, 9.114], [8.131, -0.036, 9.054], [5.695, 4.227, 9.14], [-4.121, 4.268, 14.34], [1.654, 0.029, 11.379], [-0.811, 1.398, 11.376], [-3.224, 2.796, 11.594], [-3.173, 5.712, 11.618], [1.611, 2.837, 11.357], [-0.797, 4.219, 11.352], [6.523, -0.004, 11.384], [4.034, 4.259, 11.525], [4.094, -1.374, 11.362], [4.097, 7.069, 11.35], [4.07, 1.457, 11.35], [-3.339, 2.911, 13.635], [-4.188, 4.259, 15.974], [-5.649, 4.312, 13.546], [-3.287, 5.6, 13.644]], "held_atoms": [0, 1, 2, 3, 4, 5, 6, 7, 8, 9, 10, 11, 12, 13, 14, 15, 16, 17, 18, 19, 20, 21, 22, 23], "kicked_atoms": [48, 61], "direction_of_the_kick": [0, 0, 1], "moves_of_over_0.2_Å_by_the_end_of_the_trial_at_9.877_eV": {"Al 48": [0.12, -0.04, 2.99], "Al 51": [0.03, -0.07, 1.15], "Al 52": [0.07, 0.11, 1.22], "Al 56": [-0.06, 0.01, 1.1], "F 60": [0.31, -0.6, 0.92], "F 61": [0.18, 0.0, 2.91], "F 62": [-0.72, 0.01, 0.57], "F 63": [0.29, 0.6, 0.85]}}, "run_times": ["r²SCAN relaxation in VASP (64 atoms): 868 s on 32 vCPUs (Intel Xeon).", "single point in VASP (r²SCAN), 7 runs (60 to 64 atoms): 184 to 728 s each on 32 vCPUs (AMD EPYC, Intel Xeon).", "single points of a free atom or molecule in VASP, in several spin states (r²SCAN), 4 runs (2 to 4 atoms): 33 to 83 s each on 16 vCPUs (AMD EPYC, Intel Xeon).", "a leg of a r²SCAN trajectory in VASP, 3 runs (64 atoms): 631 to 4,543 s each on 32 vCPUs (AMD EPYC).", "single points in VASP (r²SCAN, r²SCAN+rVV10, PBEsol, RPBE), 2 runs (62 to 64 atoms): 176 to 306 s each on 32 vCPUs (AMD EPYC, Intel Xeon).", "single points of a free atom or molecule in VASP, in several spin states (r²SCAN, r²SCAN+rVV10, PBEsol, RPBE) (2 atoms): 65 s on 16 vCPUs (AMD EPYC).", "r²SCAN single point in VASP, with Bader's charges by critic2 (64 atoms): 206 s on 32 vCPUs (Intel Xeon)."]}